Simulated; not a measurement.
{"formula": "C18H26CuN4O4", "space_group": "P-1", "property": "Bader charges", "method": {"name": "r²SCAN+rVV10, with Bader's analysis of the density", "program": "our DFT code", "known_error": "In our tests on over 100 crystals, our DFT code's and VASP's mean charges of an element differed by 0.01 e in the median, and by about 0.3 e at most, in perchlorates, where our DFT code's match a calculation with all the electrons."}, "notes": ["Sites are numbered by element in the order of the structure's list, and are given only where an element's atoms differ by 0.05 e or more.", "A Bader charge is not an oxidation state: in a salt it's usually smaller, and in an alloy it also counts how the atoms share the space.", "Our own script averages the atoms' charges, and gives any maximum of the density on a bond between two like atoms of a non-metal or metalloid to those atoms.", "The remaining notes are on the crystal's structure and ground state.", "r²SCAN binds monovalent Cu in oxides too weakly against divalent Cu and the metal, by about 0.1 eV for each Cu atom in our test against measurement. So it makes Cu₂O unstable against CuO and Cu, though the real one is stable.", "Without a U, the gap in r²SCAN+rVV10 of a compound with moments on an open d shell can be several times too narrow.", "r²SCAN+rVV10 can choose the wrong magnetic order, or give one to a crystal that really has none."], "caution": "The crystal's structure or ground state is in some doubt; see the notes after the results.", "structure": {"cell": {"a": 7.896, "b": 7.425, "c": 7.912, "alpha": 93.67, "beta": 99.73, "gamma": 92.12}, "sites": [["N", "2i", 0.1714, 0.8474, 0.9085], ["N", "2i", 0.4648, 0.4728, 0.275], ["H", "2i", -0.0255, 0.6195, 0.4092], ["H", "2i", 0.044, 0.6093, 0.9429], ["H", "2i", 0.0522, 0.1703, 0.4832], ["H", "2i", 0.1553, 0.7452, 0.5371], ["H", "2i", 0.2465, 0.4103, 0.8402], ["H", "2i", 0.2293, 0.335, 0.1649], ["H", "2i", 0.2227, 0.4934, 0.3416], ["H", "2i", 0.3116, 0.2806, 0.3752], ["H", "2i", 0.3233, 0.0667, 0.8693], ["H", "2i", 0.3817, 0.2874, 0.6644], ["H", "2i", 0.406, 0.7242, 0.376], ["H", "2i", 0.4511, 0.1073, 0.2307], ["H", "2i", 0.4444, 0.7248, 0.1623], ["Cu", "1a", 0, 0, 0], ["C", "2i", 0.0348, 0.7534, 0.4484], ["C", "2i", 0.0627, 0.8549, 0.2957], ["C", "2i", 0.1557, 0.6659, 0.8993], ["C", "2i", 0.2721, 0.5545, 0.8414], ["C", "2i", 0.2986, 0.3909, 0.2903], ["C", "2i", 0.3126, 0.9207, 0.8603], ["C", "2i", 0.4194, 0.6304, 0.7879], ["C", "2i", 0.4384, 0.8216, 0.8031], ["C", "2i", 0.5153, 0.3314, 0.7132], ["O", "2i", 0.045, 0.1855, 0.8447], ["O", "2i", 0.179, 0.9747, 0.3087]], "relaxed_in": "r²SCAN+rVV10", "starting_structure": "a measured one from the Crystallography Open Database"}, "values": {"mean_charges_e": {"N": -1.3, "H": 0.06, "Cu": 1.15, "C": 0.41, "O": -1.25}, "charges_of_unlike_sites_e": {"N1": -1.33, "N2": -1.27, "H1": 0.02, "H2": 0.08, "H3": 0.09, "H4": 0.04, "H5": 0.11, "H6": 0.03, "H7": 0.04, "H8": 0.07, "H9": 0.09, "H10": 0.04, "H11": 0.06, "H12": 0.11, "H13": 0.04, "C1": -0.07, "C2": 1.69, "C3": 0.51, "C4": -0.04, "C5": 0.34, "C6": 0.51, "C7": 0.5, "C8": -0.04, "C9": 0.34, "O1": -1.23, "O2": -1.28}, "mean_basin_volumes_Å3": {"N": 12.1, "H": 6.0, "Cu": 11.4, "C": 9.3, "O": 16.3}}, "ground_state": {"method": "r²SCAN+rVV10", "program": "our DFT code", "energy_above_hull_meV_per_atom": 159, "magnetic_order": "ferromagnetic", "kind_of_order_is_decided_in_this_method": false}, "notes_on_the_results": {"notes": ["The remaining notes are on the crystal's structure and ground state.", "Its volume ends 7% smaller than in the measured structure from which it began. The calculation leaves out thermal and zero-point expansion.", "The magnetic order is undecided, since the lowest states are too close to rank with confidence. The spins lie 7.4 Å or more apart and hardly couple, so they would be paramagnetic at all but the lowest temperatures.", "The gap depends on the order: in r²SCAN+rVV10 and on the same k-points, another state, with opposed spins and no net moment, has a gap that is 0.06 eV wider."]}, "run_times": {"this_property": ["Our DFT code, r²SCAN+rVV10 single point with Bader charges (53 atoms, 90 k-points, spin-polarised): 2.3 min on 16 vCPUs (Intel Xeon)."]}}